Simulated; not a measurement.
{"formula": "AuV2O6", "space_group": "P-1", "property": "relaxed structure and formation energy", "method": {"name": "r²SCAN+U (U = 1 eV on V)", "program": "dft", "known_error": "On oxides and halides with a U in our tests, it missed measured formation enthalpies by 0.03 eV per atom and volumes by 1% on average. Its competing phases and elements may have used one too. Put on one zero, their energies agreed within 0.13 meV per atom in nine of ten, but about one magnetic run in fifty ended in another state."}, "notes": ["The values with spin–orbit coupling rest on a further run, with no atom moved and the spins started along c. All the others leave it out.", "The hull is built from a list of measured and predicted phases of these elements, in the same method. Most of those were relaxed by a learned potential and then loosely by DFT, which in a few left the potential's cell as it was.", "The energies of the metals with a U, and of O₂, F₂ and Cl₂, each have a shift that is fitted to measured formation enthalpies.", "A label such as O1 counts that element's sites, in the structure's order.", "The formation energy is relative to fcc Au, V's fitted energy and O₂'s fitted energy.", "Our list of phases has no other structure of this formula, so none was compared.", "Its gap is called direct or indirect in the zone of the magnetic cell, which is twice as large as the crystal's primitive cell and folds its bands.", "r²SCAN+U can choose the wrong magnetic order, or give one to a crystal that really has none."], "caution": "Some of these results are doubtful; see the notes after them.", "values": {"formation_energy_eV_per_atom": -1.777, "energy_above_hull_meV_per_atom": 51, "band_gap_eV": 0.59, "gap_is_direct": false, "least_direct_gap_eV": 0.68, "density_g_per_cm3": 5.35, "volume_Å3_per_atom": 13.61, "magnetic_order": "antiferromagnetic", "kind_of_order_is_decided_in_this_method": true, "net_moment_μB_per_formula_unit": 0.0, "formation_energy_with_spin_orbit_eV_per_atom": -1.781, "band_gap_with_spin_orbit_eV": 0.55, "dimensions_of_bonding": 3, "is_polar": false, "nearest_neighbours_Å": {"V–O": 1.67, "Au–O": 2.06}, "neighbours": {"Au": "4 O (2 at 2.06 and 2 at 2.08 Å) [AuO₄ square]", "V": "5 O (2 at 1.67, 2 at 1.90 and 1 at 1.97 Å, the nearest two 108° apart)", "O1": "1 V at 1.67 Å and 1 Au at 2.06 Å (V–O–Au 135°)", "O2": "1 V at 1.67 Å and 1 Au at 2.08 Å (V–O–Au 133°)", "O3": "3 V (2 at 1.90 and 1 at 1.97 Å)"}, "shortest_distances_of_other_pairs_Å": {"V–V": 3.1, "Au–V": 3.44, "Au–Au": 3.64}, "lowest_mixture_of_other_formulas": [{"formula": "V2O5", "space_group": "P4/n", "share_of_atoms": 0.778, "formation_energy_eV_per_atom": -2.296, "structure_is_from": "our own calculations"}, {"formula": "Au2O3", "space_group": "Fdd2", "share_of_atoms": 0.185, "formation_energy_eV_per_atom": -0.233, "structure_is_from": "the Materials Project"}, {"formula": "Au", "share_of_atoms": 0.037}], "energy_above_that_mixture_meV_per_atom": 51}, "structure": {"cell": {"a": 3.641, "b": 5.15, "c": 6.761, "alpha": 79.6, "beta": 87.22, "gamma": 79.11}, "sites": [["Au", "1a", 0, 0, 0], ["V", "2i", 0.2207, 0.5481, 0.6759], ["O", "2i", 0.1342, 0.8537, 0.7367], ["O", "2i", 0.2632, 0.3219, 0.8875], ["O", "2i", 0.2635, 0.4851, 0.3954]], "relaxed_in": "r²SCAN+U (U = 1 eV on V)", "before_relaxation": {"source": "a guess, made by putting other elements into another crystal's structure, and relaxing or resizing it with learned potentials", "space_group": "P-1", "cell": {"a": 3.639, "b": 5.188, "c": 6.938, "alpha": 81.01, "beta": 84.61, "gamma": 75.82}, "sites": [["Au", "1a", 0, 0, 0], ["V", "2i", 0.2039, 0.5435, 0.674], ["O", "2i", 0.083, 0.8526, 0.7414], ["O", "2i", 0.2455, 0.3128, 0.8743], ["O", "2i", 0.2725, 0.4897, 0.3964]]}}, "notes_on_the_results": {"notes": ["DFT reaches this structure both by itself and after a learned potential has taken the relaxation's first steps. No distortion of lower symmetry was looked for, except any that an order of spins or orbitals brings, so the crystal may be unstable against one.", "Through its 4 O, Au shares corners with 4 V. Through its 5 O, V shares edges with 2 V, and corners with 2 Au and 2 V (V–O–V 147°).", "The V₂O₅ in the mixture lies 11 meV per atom below a measured form, which is in space group Pmmn (COD 2020756).", "Occupations of the d shells' natural orbitals, out of 1 for each spin, with U = 1 eV on V: V, majority 0.39, 0.34, 0.33, 0.32, 0.27 and minority 0.36 × 2, 0.32, 0.28, 0.23.", "The crystal has moments on Au, which has no U, and in our tests on such compounds the gap in r²SCAN+U was typically a third of HSE06's."]}, "run_times": {"relaxation_and_ground_state": ["The learned potential PET-OMat, first guess at the structure, which DFT may not use (9 atoms): 13 s on 4 vCPUs (AMD EPYC).", "r²SCAN+U single point, 5 runs (9 atoms): from 11 s (160 k-points, light settings) to 18 s (72 k-points, spin-polarised) on 4 vCPUs (AMD EPYC), summing to 73 s.", "r²SCAN+U single point, 33 runs (spin-polarised): from 9 s (18 atoms, 80 k-points, light settings) to 45 s (36 atoms, 70 k-points, light settings) on 16 vCPUs, summing to 8.9 min.", "r²SCAN+U search for the lowest filling of the orbitals, 2 runs (9 atoms, 24 k-points, spin-polarised, light settings): 8 to 9 s each on 4 vCPUs (AMD EPYC).", "r²SCAN+U relaxation, 4 runs (spin-polarised): from 13 s (9 atoms, 84 k-points, 5 steps) to 33 s (18 atoms, 84 k-points, 9 steps) on 16 vCPUs, summing to 88 s.", "r²SCAN+U single point with band energies, 3 runs (18 atoms, spin-polarised): from 12 s (63 k-points, bands at 13 k-points) to 36 s (192 k-points, bands at 305 k-points) on 16 vCPUs (AMD EPYC), summing to 75 s.", "r²SCAN+U+SOC single point with band energies (18 atoms, 63 k-points, bands at 13 k-points): 2.2 min on 16 vCPUs (AMD EPYC).", "Together these used 3.8 vCPU-hours."]}}